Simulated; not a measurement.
{"formula": "Cs2CuCl4", "space_group": "Pnma", "property": "sound speeds, the Debye temperature, and rough estimates of the thermal conductivity", "method": {"name": "Christoffel's equation for sound, starting from the crystal as relaxed in r²SCAN+D3", "program": "dft", "run_in": "r²SCAN+D3", "by_quantity": ["Debye temperature, longitudinal speed of sound, transverse speed of sound: r²SCAN+D3, from the elastic constants"], "in_general": "The elastic constants, from strained cells in the ground state's own method, give the speeds and the Debye temperature. Cahill's model gives the conductivity of a glass, and Slack's formula a rough one for the crystal, with no scattering calculated and the anharmonicity guessed from Poisson's ratio. In our test on 51 measured crystals, with r²SCAN's elastic constants, Slack's was typically off by a factor of 2.6, either way. The ground state's own program gives the stresses. Our own scripts fit the elastic constants to them, and apply the published formulas."}, "caution": "Some of these results are doubtful; see the notes after them.", "structure": {"cell": {"a": 9.725, "b": 7.536, "c": 12.252}, "sites": [["Cs", "4c", 0.0095, 0.25, 0.1713], ["Cs", "4c", 0.133, 0.25, 0.6052], ["Cu", "4c", 0.2305, 0.25, 0.9187], ["Cl", "4c", 0.0041, 0.25, 0.8787], ["Cl", "4c", 0.3482, 0.25, 0.0762], ["Cl", "8d", 0.2081, 0.0159, 0.3572]], "relaxed_in": "r²SCAN+D3", "starting_structure": "a measured one from the Crystallography Open Database"}, "values": {"longitudinal_sound_speed_of_a_polycrystal_in_km/s": 2.58, "shear_sound_speed_of_a_polycrystal_in_km/s": 1.28, "Debye_mean_of_the_sound_speeds_in_km/s": 1.41, "highest_sound_speed_in_any_direction_in_km/s": 2.83, "lowest_sound_speed_in_any_direction_in_km/s": 0.83, "acoustic_impedance_of_a_polycrystal_in_MRayl": 9.0, "Debye_temperature_from_the_elastic_constants_in_K": 132, "least_lattice_thermal_conductivity_at_300_K_by_Cahill's_model_in_W/(m_K)": 0.28, "lattice_thermal_conductivity_at_300_K_by_Slack's_formula_in_W/(m_K)": 0.1}, "notes_on_the_results": {"notes": ["Sound, from the elastic constants by the DFT code's r²SCAN+D3: in a polycrystal 2.58 km/s lengthwise and 1.28 in shear, from a bulk modulus of 15.5 GPa, a shear modulus of 5.7 GPa and a density of 3.49 g/cm³. Its acoustic impedance is 9.0 MRayl.", "The three waves' speeds in km/s are 2.81, 1.41 and 1.14 along a; 2.82, 1.14 and 0.83 along b; 2.83, 1.41 and 0.83 along c. Over all directions they range from 0.83 to 2.83.", "Debye temperature: 132 K, from a mean speed of 1.41 km/s, which is over the single crystal's directions and weights the slowest waves most.", "Cahill's model gives 0.28 W/(m K) at 300 K for the conductivity that its lattice would have as a glass, which is roughly the least that it could have.", "Slack's formula gives 0.13 W/(m K) at 300 K, for 28 atoms in the primitive cell and a Grüneisen parameter of 2.03, which is only guessed from Poisson's ratio, 0.34. No scattering of phonons was calculated. That is under the value for a glass, so one of the two estimates has failed here."]}, "run_times": {"this_calculation": ["r²SCAN+D3 relaxation in a fixed cell for the elastic constants, 7 runs (28 atoms, 72 k-points, spin-polarised): from 81 s (3 steps) to 5.8 min (5 steps) on 16 vCPUs, summing to 15 min.", "r²SCAN+D3 single point for the elastic constants (28 atoms, 72 k-points, spin-polarised): 37 s on 16 vCPUs (Intel Xeon).", "Together these used 4.3 vCPU-hours."]}}